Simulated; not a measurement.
{"formula": "SrWF6", "space_group": "P-1", "property": "electric field gradients and quadrupole couplings", "method": {"name": "r²SCAN+U (U = 3 eV on W)", "program": "dft", "known_error": "In our tests on 74 crystals, none a known magnet or with a U, 83 quadrupole couplings lay typically 10% from the measured ones, but small ones can be far off, and in four salts with nearly degenerate d orbitals Fe's Mössbauer splittings were mostly 1.6 to 3 times too large."}, "notes": ["The gradients are for atoms at rest. Vzz is the tensor's principal value of largest size. A coupling is the size of eQVzz/h, for the isotope's tabulated quadrupole moment Q (Stone, IAEA, INDC(NDS)-0833, 2021). A site's number counts its element's sites in the structure's order.", "Spin–orbit coupling is left out, which can move the gradients at and beside W. In our tests it moved some heavy elements' by next to nothing, and Bi's in Bi₂Se₃ by over half.", "We haven't compared a gradient at W with measurement, so the known error doesn't cover it.", "The gradients are those of the magnetic state, whose order, uneven filling of the orbitals or slight distortion can give a site a gradient or an asymmetry that the structure's symmetry forbids. Where it makes a site's atoms differ, the largest is given. An NQR line leaves out the hyperfine field of that order, which would split it.", "The remaining notes are on the crystal's structure and ground state.", "The gap in r²SCAN+U may be too narrow, but a U on Mo or W can also open a gap in a crystal that is really a metal.", "The magnetic orders were compared without spin–orbit coupling, which is strong on W, and can change which is lowest.", "r²SCAN+U can choose the wrong magnetic order, or give one to a crystal that really has none."], "caution": "The crystal's structure or ground state is in some doubt; see the notes after the results.", "structure": {"cell": {"a": 4.486, "b": 5.616, "c": 5.442, "alpha": 74.09, "beta": 81.01, "gamma": 71.07}, "sites": [["Sr", "1a", 0, 0, 0], ["W", "1h", 0.5, 0.5, 0.5], ["F", "2i", 0.2078, 0.7583, 0.671], ["F", "2i", 0.182, 0.5472, 0.2699], ["F", "2i", 0.4534, 0.1815, 0.7776]], "relaxed_in": "r²SCAN+U (U = 3 eV on W)", "starting_structure": "a calculated one from the Alexandria database"}, "values": {"sites": {"Sr": {"Vzz_1e21_V_per_m2": 4.16, "asymmetry": 0.38, "Vzz_axis": "at 62° to its shortest bond (to F)", "isotope": "87Sr", "quadrupole_coupling_size_MHz": 30.7, "highest_NQR_line_MHz": 5.05}, "W": {"Vzz_1e21_V_per_m2": -18.0, "asymmetry": 0.51}, "F1": {"Vzz_1e21_V_per_m2": 8.8, "asymmetry": 0.68}, "F2": {"Vzz_1e21_V_per_m2": 7.44, "asymmetry": 0.73}, "F3": {"Vzz_1e21_V_per_m2": 8.84, "asymmetry": 0.29}}}, "ground_state": {"method": "r²SCAN+U", "program": "dft", "energy_above_hull_meV_per_atom": 0, "magnetic_order": "antiferromagnetic"}, "notes_on_the_results": {"notes": ["The remaining notes are on the crystal's structure and ground state.", "The crystal's relaxation moved far from the starting structure.", "The electrons with a U may settle in several states, and this is the lowest that a search found in this cell."]}, "run_times": {"this_property": ["r²SCAN+U single point with electric field gradients (16 atoms, 180 k-points, spin-polarised): 39 s on 16 vCPUs (AMD EPYC)."]}}